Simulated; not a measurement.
{"formula": "Y2Pd3AuAl4", "space_group": "P-4m2", "property": "optical response and colour of a metal", "method": {"name": "r²SCAN", "program": "dft", "known_error": "In our tests on 21 metals, its reflectance near 633 nm missed the measured one by 4 percentage points in the median, but by 19 to 28 in copper, TiN and AuAl₂, and in an earlier test by 38 in VN."}, "notes": ["The spectrum is that of independent particles, without local fields or spin–orbit coupling. The free electrons' damping isn't calculated, but taken as 0.1 eV. The transitions between bands are smeared by 0.1 eV, and their lifetimes, which would smooth peaks and dips, are left out.", "A reflectance is a flat surface's at normal incidence, and the colour is that of its mirror reflection in daylight. They and ε are means over polarisations. The film is free-standing and has that mean ε, and the sunlight is AM1.5G. The sphere is far smaller than the wavelength, and a value for a range is a mean over photon energy. The dip is the lowest clear local minimum from 390 to 750 nm, and its place is only rough.", "The lowest plasmon is taken as the first energy at which ε₁ rises through zero with an ε₂ under 2, or under 5 if that zero is sharp. The strongest peak of energy loss can lie far higher. Over 8 eV ε₁ often grazes zero, so the plasmon can be many eV wide, and another zero could have counted. Its energy hasn't been tested against measurement."], "values": {"unscreened_plasma_energy_of_free_electrons_eV": 5.29, "least_unscreened_plasma_energy_over_polarisations_eV": 4.5, "polarisation_of_plasmon_and_onset": "across c", "lowest_plasmon_eV": 12.7, "interband_onset_eV": null, "reflectance_percent": {"450 nm": 45, "550 nm": 61, "633 nm": 72, "650 nm": 73}, "permittivity_at_633_nm": {"ε1": -11, "ε2": 8.9}, "dip_in_reflectance": {"wavelength_nm": 390, "reflectance_percent": 27}, "interband_ε2": {"0.5 eV": 101, "0.75 eV": 41, "1 eV": 24, "1.25 eV": 15, "1.5 eV": 16, "2 eV": 8.0, "3 eV": 4.6, "5 eV": 7.2}, "plasmonic_quality_−ε1/ε2_at_633_nm": 1.2, "colour_CIELAB": {"L*": 83, "a*": 3, "b*": 17, "C*": 18}, "sunlight_absorbed_by_an_opaque_piece_percent": 31, "daylight_through_a_10_nm_film_percent": 46, "width_of_hyperbolic_range_eV": 0.0, "absorption_of_a_small_sphere_in_water_um2_per_um3": {"400 to 700 nm": 34, "700 to 1350 nm": 4.5}, "mean_interband_ε2_from_800_to_2500_nm": 32}, "structure": {"cell": {"a": 4.268, "c": 10.257}, "sites": [["Y", "2g", 0, 0.5, 0.2528], ["Pd", "1a", 0, 0, 0], ["Pd", "2g", 0, 0.5, 0.6304], ["Au", "1b", 0.5, 0.5, 0], ["Al", "1c", 0.5, 0.5, 0.5], ["Al", "1d", 0, 0, 0.5], ["Al", "2g", 0, 0.5, 0.8668]], "relaxed_in": "r²SCAN", "starting_structure": "a calculated one from the Alexandria database"}, "ground_state": {"method": "r²SCAN", "program": "dft", "energy_above_hull_meV_per_atom": 61, "magnetic_order": "none"}, "notes_on_the_results": {"notes": ["The free electrons' plasma energy is 5.29 eV (5.6 across c and 4.5 along c). The plasmon is given for light polarised across c, where the crystal conducts best. That polarisation's ε₁ first rises through zero at 3.05 eV, but with an ε₂ of 4.9 that is too damped to count as a plasmon. With such a loss a zero counts only if its width is under a fifth of its energy, and this one's width is 1.08 eV. The lowest zero that is sharp, or has little loss, is the plasmon at 12.70 eV.", "Up to 8 eV, the mean ε₂ of the transitions between bands has a local peak of 8.6 at 3.9 eV. For light polarised across c, the ε₂ of the transitions between bands is already over 1 at 0.3 eV, the lowest energy that is looked at, so no onset is given. A clear window, in which it stays under 1 just above the plasmon, is looked for only where the plasmon lies under 5 eV.", "Between 0.5 and 5 eV, a small sphere of it in water absorbs with its most prominent peak at 2.84 eV, where its cross-section for each volume is 54 μm² per μm³ and ε is −2.3 + 5.2i for the polarisation that absorbs most. By 5 eV that cross-section has risen further, to 66. The sphere's plasmon needs ε₁ near −3.5 and a small ε₂.", "From 2.92 eV to 3.04 eV, ε₁ is negative for one polarisation and positive for another. But to count as hyperbolic it has to be larger in size than ε₂ in both, and no such range is 0.05 eV wide. Within that stretch it comes nearest at 2.96 eV, where ε is −0.84 + 4.8i across c and 0.69 + 4.1i along c."]}, "run_times": {"this_property": ["r²SCAN single point with independent-particle optics (10 atoms, 294 k-points, 147-point k-mesh for the optics, 138 bands, k·p interpolation between the k-points): 1.9 min on 4 vCPUs (AMD EPYC)."]}}